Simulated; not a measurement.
{"formula": "SrPTe3", "space_group": "P2_1/c", "property": "self-trapping of a carrier as a small polaron", "of": {"carrier": "electron"}, "method": {"name": "r²SCAN+rVV10 supercell at one k-point, searched from several distortions in PBEsol, with the carrier's self-interaction avoided by taking its energy from an orbital of the distorted, neutral cell and its forces from a run with a twentieth of it", "program": "VASP 6.6.1, with our DFT code for the permittivities", "known_error": "In 34 cases in oxides and halides, of which only three were free holes, it agreed with measurement on whether a carrier traps itself."}, "notes": ["A starting distortion around a single atom was calculated for Te, and for no other element.", "Only a few of the crystal's bonds and sites were distorted, so a trap elsewhere isn't ruled out.", "The values leave out spin–orbit coupling.", "The remaining notes are on the crystal's structure and ground state.", "The gap in r²SCAN+rVV10 is typically 20 to 30% too narrow, by our tests."], "structure": {"cell": {"a": 7.653, "b": 8.181, "c": 12.729, "beta": 124.59}, "sites": [["Sr", "4e", 0.2223, 0.1022, 0.2546], ["P", "4e", 0.1124, 0.6027, 0.0591], ["Te", "4e", 0.1226, 0.1913, 0.9482], ["Te", "4e", 0.2696, 0.715, 0.9503], ["Te", "4e", 0.3774, 0.0102, 0.7705]], "relaxed_in": "r²SCAN+rVV10", "starting_structure": "a calculated one from the Alexandria database"}, "values": {"trapping_energy_eV": 0.0}, "ground_state": {"method": "r²SCAN+rVV10", "program": "our DFT code", "energy_above_hull_meV_per_atom": 32, "magnetic_order": "none"}, "notes_on_the_results": {"notes": ["The supercell has 60 atoms, and its images lie 11.2 Å apart. In that cell, at one mean-value k-point, away from Γ, VASP relaxed five starting distortions with PBEsol, in which none bound the electron, and then the likeliest of them with r²SCAN+rVV10. In r²SCAN+rVV10, at that k-point, the undistorted cell's lowest empty orbital is 61% on Te and 34% on P, counting only what lies within spheres about the atoms, which would miss much of it if it is s-like.", "No self-trapped electron was found. From the likeliest starting structure it spread too far to count as localised in both functionals, even when the forces that it exerts on the atoms were artificially increased. So the trapping energy is given as 0. A large polaron, wider than the cell, isn't ruled out."]}, "run_times": {"this_property": ["Our DFT code, r²SCAN single point (20 atoms, 18 k-points): 14 s on 4 vCPUs (Intel Xeon).", "Our DFT code, r²SCAN single point (20 atoms, 60 k-points): 16 s on 16 vCPUs (AMD EPYC).", "Our DFT code, r²SCAN single point with band energies, 3 runs (20 atoms, 18 k-points): from 24 s (bands at 64 k-points) to 29 s (bands at 70 k-points) on 16 vCPUs (AMD EPYC), summing to 78 s.", "Our DFT code, r²SCAN single point with band energies (20 atoms, 18 k-points, bands at 8 k-points): 21 s on 4 vCPUs (Intel Xeon).", "Our DFT code, r²SCAN DFPT Γ-point phonons, permittivity and Born charges with their ground state (20 atoms, 24 k-points, further k-points of its own for the field's response): 1.8 min on 16 vCPUs (AMD EPYC)."]}}